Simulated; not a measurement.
{"formula": "YAuOSe", "space_group": "P4/nmm", "property": "electric field gradients and quadrupole couplings", "method": {"name": "r²SCAN", "program": "dft", "known_error": "These runs use's own PAW data, which differ from the ground state's."}, "notes": ["The gradients are for atoms at rest. Vzz is the tensor's principal value of largest size. A coupling is the size of eQVzz/h, for the isotope's tabulated quadrupole moment Q (Stone, IAEA, INDC(NDS)-0833, 2021).", "Spin–orbit coupling is left out, which can move the gradients at and beside Au. In our tests it moved some heavy elements' by next to nothing, and Bi's in Bi₂Se₃ by over half."], "caution": "The crystal's structure or ground state is in some doubt; see the notes after the results.", "structure": {"origin_choice": 2, "cell": {"a": 3.916, "c": 9.56}, "sites": [["Y", "2c", 0.25, 0.25, 0.3843], ["Au", "2a", 0.75, 0.25, 0], ["O", "2b", 0.75, 0.25, 0.5], ["Se", "2c", 0.25, 0.25, 0.7837]], "relaxed_in": "r²SCAN", "starting_structure": "a guess, made by putting other elements into a known structure and scaling its cell"}, "values": {"sites": {"Y": {"Vzz_1e21_V_per_m2": 8.29, "asymmetry": 0.0}, "Au": {"Vzz_1e21_V_per_m2": 4.42, "asymmetry": 0.0, "Vzz_axis": "along c", "isotope": "197Au", "quadrupole_coupling_size_MHz": 58.4, "highest_NQR_line_MHz": 29.2}, "O": {"Vzz_1e21_V_per_m2": 0.69, "asymmetry": 0.0, "isotope": "17O", "quadrupole_coupling_size_MHz": 0.428, "highest_NQR_line_MHz": 0.128}, "Se": {"Vzz_1e21_V_per_m2": 25.0, "asymmetry": 0.0}}}, "ground_state": {"method": "r²SCAN", "program": "dft", "energy_above_hull_meV_per_atom": 162, "magnetic_order": "none"}, "notes_on_the_results": {"notes": ["By Löwdin's projections in the DFT code, Au's d orbitals hold 9.79 electrons, and dxy + dx²−y² − (dxz + dyz)/2 − dz² is −0.01, with z along the axis of Vzz. These counts move charge from anions to cations, so they compare only between sites with like neighbours, and to about 0.03 electron. A positive imbalance makes Vzz more positive, but uneven p orbitals, which aren't counted, often outweigh it.", "The gradient at Au is less sure than the known error says. Those of linear gold(I) were 11 to 38% too small, and those of square-planar gold(III) up to 1.9 mm/s off, most of all where the measured one is near zero.", "The remaining notes are on the crystal's structure and ground state.", "In our tests on compounds of Rh, Ir, Pd, Pt or Au with oxygen or a halogen, so narrow a gap in r²SCAN was typically 45 to 65% narrower than HSE06's, which may itself be too wide."]}, "run_times": {"this_property": ["r²SCAN single point with electric field gradients (8 atoms, 256 k-points): 22 s on 4 vCPUs (Intel Xeon).", "r²SCAN single point (8 atoms, 256 k-points): 13 s on 4 vCPUs (AMD EPYC).", "Together these used 2.3 vCPU-minutes."]}}